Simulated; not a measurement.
{"formula": "RbPaAs2O6", "space_group": "R-3", "property": "band gap", "method": {"name": "HSE06, without phonons or spin–orbit coupling, but for the values that name the coupling", "program": "dft", "known_error": "In our three tests on gaps that end in an empty f level, HSE06 without spin–orbit coupling lay 0 to 1.1 eV above the measured optical gap."}, "notes": ["The change that spin–orbit coupling makes to the gap is from HSE06 made self-consistent with it.", "Coordinates of k are in the reciprocal axes of the conventional cell.", "The remaining notes are on the crystal's structure and ground state.", "Few compounds of Pa have been made, so a missing competing phase is likelier than usual."], "structure": {"cell": {"a": 5.551, "c": 20.297}, "sites": [["Rb", "3a", 0, 0, 0], ["Pa", "3b", 0, 0, 0.5], ["As", "6c", 0, 0, 0.2668], ["O", "18f", 0.0225, 0.4192, 0.8948]], "relaxed_in": "r²SCAN", "starting_structure": "a calculated one from the Alexandria database"}, "values": {"band_gap_eV": 4.34, "gap_type": "indirect, but nearly direct", "valence_top_at": "zone-boundary point k = (0, 0.5, 1)", "conduction_bottom_at": "zone-boundary point k = (0, 0, 1.5)", "least_direct_gap_eV": 4.35, "least_direct_gap_at": "zone-boundary point k = (0, 0.5, 1)", "band_gap_with_spin_orbit_eV": 4.19, "least_direct_gap_with_spin_orbit_eV": 4.21}, "ground_state": {"method": "r²SCAN", "program": "dft", "energy_above_hull_meV_per_atom": 7, "band_gap_eV": 2.97, "band_gap_with_spin_orbit_eV": 2.84, "magnetic_order": "none"}, "run_times": {"this_property": ["HSE06 single point (10 atoms, 4×4×4 k-mesh): 26 s on 16 vCPUs (Intel Xeon).", "HSE06 single point with band energies (10 atoms, 25 k-points, bands at 3 k-points): 34 s on 16 vCPUs (Intel Xeon).", "HSE06+SOC single point with band energies (10 atoms, 25 k-points, bands at 3 k-points): 90 s on 16 vCPUs (Intel Xeon).", "Together these used 40 vCPU-minutes."]}}